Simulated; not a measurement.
{"reaction": "TiEt(OMe)3 → TiEt(OMe)2 + OMe", "what": "Loss of OMe from ethyltrimethoxotitanium as a radical, in the gas", "ligands": {"Et": "ethyl", "OMe": "methoxo"}, "about": "Each species is calculated as one uncharged molecule in vacuum, in its lowest form found, whatever its form in a real solid, liquid or vapour. Molecules are chosen to fill series, and some have never been made.", "series": ["Loss of OMe from MEt(OMe)3 as a radical, in the gas", "Loss of X from TiEtX3 as a radical, in the gas", "Loss of OMe from Ti(OMe)3Z as a radical, in the gas"], "method": {"program": "The DFT code, in Gaussian basis sets, with all electrons and scalar relativity (X2C).", "structures": "Shapes, conformers and spins were searched with the learned potential OrbMol-v2. The lowest few of each spin were then relaxed in PBE0-D3(BJ), which also gave the harmonic vibrations. That used x2c-TZVPPall on C and H, and the energies' basis on other atoms.", "energies": "Single points on those structures, each with a search for lower electronic states, in x2c-TZVPPall (quadruple zeta from K on) with added diffuse functions, and with no counterpoise correction. Open shells are unrestricted, and so is a singlet where that lowers it. Each species has the spin that is lowest in ωB97M-V, which is the main method. ωB97M(2) is a double hybrid. Its second-order term can fail badly for a partly filled d shell, above all in the first row.", "CCSD(T)": "On restricted Hartree–Fock orbitals, in x2c-TZVPPall, plus MP2's change on going to x2c-QZVPPall with added diffuse functions. Hf to Hg instead have cc-pwCVTZ-PP and cc-pwCVQZ-PP, with core potentials. The valence is correlated, with any shells just under it, and the rest is frozen. It isn't extrapolated to a complete basis.", "thermal_terms": "An ideal gas at 1 bar, of rigid rotors with PBE0-D3(BJ)'s unscaled harmonic vibrations. The entropy of modes under about 100 cm⁻¹ is damped by Grimme's formula. Only one conformer counts, so entropies and free energies of floppy molecules are rough. All the methods share these terms, and the spin–orbit shift.", "charges_and_bond_orders": "Intrinsic charges and spin populations come from the DFT code's own form of intrinsic atomic orbitals, and bond orders are Wiberg–Mayer indices in similar orbitals.", "spin_orbit_coupling": "Only degenerate radicals' first-order lowering is counted, from their PBE0 orbitals, or for a free atom from the DFT code's built-in PBE atom."}, "check_against_measurements": "This reaction counts as unchecked, as the check had too few cases like it. On 30 measured transition metals' bond enthalpies (nearly all to F, Cl or methyl, and none of them to Zr or Hf), ωB97M-V is off by a mean of 18 kJ/mol (4.8%), and passes the marks that were set beforehand.", "check_of_the_search": "Of 139 random reactions that were searched again, with 2.5 times the effort and other random starts, 0 of 263 species and 2 of 32 saddles came out over 4 kJ/mol lower. The largest fall in a barrier was 41 kJ/mol (13%). The reaction enthalpies moved by a mean of 0.1 kJ/mol (0.04%). That leaves out 1 whose repeat hadn't ended.", "doubts": ["Some of these results are doubtful; see the notes after them."], "products_less_reactants": {"enthalpy_at_298_K_kJ_per_mol": {"ωB97M-V": 410.2, "PBE0-D3(BJ)": 408.9, "r²SCAN-D4": 429.3, "ωB97M(2)": 432.0, "CCSD(T)": 441.4}, "agreement": "The 5 values agree on its sign. They span 33 kJ/mol, or 8% of ωB97M-V's.", "its_parts_kJ_per_mol": {"ωB97M-V electronic energy": 426.1, "spin–orbit shift": -0.8, "PBE0-D3(BJ) zero-point energy": -17.5, "heating to 298 K": 2.3}, "PBE0-D3(BJ)_entropy_at_298_K_J_per_mol_K": 177, "ωB97M-V_Gibbs_energy_at_1_bar_kJ_per_mol": {"298 K": 357, "500 K": 319, "700 K": 280}, "D3(BJ)_dispersion's_part_of_PBE0's_value_kJ_per_mol": 10.7}, "the_broken_bond_in_PBE0-D3(BJ)": {"ligand": "OMe", "distances_Å": {"Ti–O": 1.782}, "bond_order": 0.99, "relaxed_force_constant_N_per_m": 364, "ligand's_intrinsic_charge_e": -0.37, "ligand's_Bader_charge_e": -0.58, "electronic_energy_to_part_the_unrelaxed_fragments_kJ_per_mol": 468, "their_relaxation_afterwards_kJ_per_mol": {"the rest": -38, "the ligand": -4}}, "ceilings_on_the_rate": {"method": "A rough ceiling, as no path was searched: the equilibrium constant, times the rate at which the two products would rejoin if every collision of hard spheres 5 Å across did so, and at most kT/h. A barrier to rejoining, a change of spin or the need to line up makes the real rate lower, perhaps by powers of ten. It's the forward rate alone, in the high-pressure limit, so a small molecule at a reactor's pressure can be far slower, and a surface far faster. The rates aren't checked against measurements, and an error of 10 kJ/mol changes one 8-fold at 300 °C. The methods share their entropies, whose error can be tenfold too, and isn't in the spread.", "200 °C": {"log10_of_the_rate_per_s": {"ωB97M-V": -25.9, "PBE0-D3(BJ)": -25.7, "r²SCAN-D4": -28.0, "ωB97M(2)": -28.3, "CCSD(T)": -29.3}, "spread_across_methods_in_powers_of_ten": 3.6, "in_ωB97M-V": {"set_by": "the products' parting", "ΔH_kJ_per_mol": 409, "log10_of_the_prefactor_of_exp(−ΔH/RT)_per_s": 19.3}}, "300 °C": {"log10_of_the_rate_per_s": {"ωB97M-V": -17.9, "PBE0-D3(BJ)": -17.8, "r²SCAN-D4": -19.7, "ωB97M(2)": -19.9, "CCSD(T)": -20.8}, "spread_across_methods_in_powers_of_ten": 3.0, "in_ωB97M-V": {"set_by": "the products' parting", "ΔH_kJ_per_mol": 408, "log10_of_the_prefactor_of_exp(−ΔH/RT)_per_s": 19.3}}, "400 °C": {"log10_of_the_rate_per_s": {"ωB97M-V": -12.3, "PBE0-D3(BJ)": -12.2, "r²SCAN-D4": -13.8, "ωB97M(2)": -14.0, "CCSD(T)": -14.7}, "spread_across_methods_in_powers_of_ten": 2.5, "in_ωB97M-V": {"set_by": "the products' parting", "ΔH_kJ_per_mol": 408, "log10_of_the_prefactor_of_exp(−ΔH/RT)_per_s": 19.3}}}, "species": [{"species": "TiEt(OMe)3", "name": "ethyltrimethoxotitanium", "formula": "C5H14O3Ti", "spin": "singlet", "starts_relaxed": {"by the learned potential": 32, "by DFT, until clearly higher": 1}, "in_PBE0-D3(BJ)": {"bonds_to_the_centre": [{"ligand": "Et", "count": 1, "distances_Å": {"Ti–C": 2.08}, "bond_order": 0.85, "relaxed_force_constant_N_per_m": 191, "ligand's_intrinsic_charge_e": -0.34}, {"ligand": "OMe", "count": 3, "distances_Å": {"Ti–O": 1.782}, "bond_order": 0.99, "relaxed_force_constant_N_per_m": 364, "ligand's_intrinsic_charge_e": -0.37}], "angles_degrees": {"C–Ti–O": [105], "O–Ti–O": [114]}, "centre's_charge_e": {"intrinsic": 1.44, "Bader": 2.19}, "dipole_moment_D": 1.66, "highest_filled_level_eV": -6.68, "orbital_gap_eV": 6.2, "zero_point_energy_kJ_per_mol": 495.6, "entropy_at_298_K_J_per_mol_K": 531, "strongest_harmonic_infrared_bands_[cm⁻¹,km/mol]": [[647, 151], [660, 148], [1206, 1232], [1243, 172], [3009, 324]], "atoms_Å": "Ti 0.000 0.000 0.000; C -2.985 -0.474 -0.031; C -1.771 -0.666 0.865; H -3.125 0.577 -0.295; H -3.912 -0.813 0.444; H -2.883 -1.030 -0.966; H -1.620 -1.722 1.116; H -1.880 -0.123 1.811; C 0.158 -1.150 -2.867; O 0.161 -0.962 -1.492; H 0.025 -0.201 -3.398; H -0.657 -1.821 -3.154; H 1.101 -1.600 -3.192; C -0.038 3.092 -0.102; O -0.270 1.737 -0.296; H 0.731 3.258 0.660; H -0.958 3.588 0.223; H 0.292 3.560 -1.034; C 2.404 -0.958 1.697; O 1.263 -0.335 1.212; H 2.179 -1.477 2.635; H 2.792 -1.691 0.982; H 3.188 -0.220 1.895"}}, {"species": "TiEt(OMe)2", "name": "ethyldimethoxotitanium", "formula": "C4H11O2Ti", "spin": "doublet", "⟨S²⟩_in_ωB97M-V": 0.753, "starts_relaxed": {"by the learned potential": 32, "by DFT, until clearly higher": 3}, "in_PBE0-D3(BJ)": {"bonds_to_the_centre": [{"ligand": "Et", "count": 1, "distances_Å": {"Ti–C": 2.105}, "bond_order": 0.78, "relaxed_force_constant_N_per_m": 171, "ligand's_intrinsic_charge_e": -0.43}, {"ligand": "OMe", "count": 2, "distances_Å": {"Ti–O": 1.789}, "bond_order": 0.97, "relaxed_force_constant_N_per_m": 400, "ligand's_intrinsic_charge_e": -0.41}], "angles_degrees": {"C–Ti–O": [114, 116], "O–Ti–O": [131]}, "centre's_charge_e": {"intrinsic": 1.24, "Bader": 1.82}, "centre's_intrinsic_spin_population": 1.08, "dipole_moment_D": 1.74, "highest_filled_level_eV": -5.34, "orbital_gap_eV": 4.32, "zero_point_energy_kJ_per_mol": 382.6, "entropy_at_298_K_J_per_mol_K": 475, "strongest_harmonic_infrared_bands_[cm⁻¹,km/mol]": [[639, 141], [1220, 762], [1244, 255], [3008, 230], [3077, 169]], "atoms_Å": "Ti 0.000 0.000 0.000; C 0.589 0.981 2.914; C -0.524 0.730 1.903; H 0.213 1.353 3.874; H 1.155 0.070 3.123; H 1.307 1.718 2.545; H -1.102 1.647 1.717; H -1.254 0.006 2.294; C 3.046 -0.587 -0.644; O 1.744 -0.304 -0.262; H 3.695 0.274 -0.457; H 3.435 -1.438 -0.076; H 3.099 -0.832 -1.710; C -2.314 -0.421 -2.117; O -1.398 -0.196 -1.102; H -2.824 0.510 -2.386; H -1.823 -0.815 -3.013; H -3.071 -1.143 -1.796"}}, {"species": "OMe", "name": "methoxyl radical", "formula": "CH3O", "smiles": "C[O]", "spin": "doublet", "⟨S²⟩_in_ωB97M-V": 0.754}], "notes_on_the_results": {"doubts": ["ωB97M-V's reaction energy is 31 kJ/mol below CCSD(T)'s 457 (both electronic), so the main value is unsure."]}, "run_times": ["search over shapes, conformers and spins, with the learned potential OrbMol-v2, 3 runs (5 to 23 atoms): 16 to 131 s each on 4 vCPUs (AMD EPYC).", "PBE0-D3(BJ) relaxations and vibrations, in the DFT code, 2 runs (18 to 23 atoms): 268 to 607 s each on 8 vCPUs (AMD EPYC).", "single points in four functionals, with PBE0's charges and bond orders, in the DFT code, 2 runs (18 to 23 atoms): 179 to 282 s each on 8 vCPUs (AMD EPYC).", "PBE0-D3(BJ) relaxations and vibrations, in the DFT code (5 atoms): 26 s on 4 vCPUs (AMD EPYC).", "single points in four functionals, with PBE0's charges and bond orders, in the DFT code (5 atoms): 17 s on 4 vCPUs (AMD EPYC).", "CCSD(T) in a triple-zeta basis, and MP2 in a quadruple-zeta one, in the DFT code (23 atoms): 27 s on one H200.", "CCSD(T) in a triple-zeta basis, and MP2 in a quadruple-zeta one, in the DFT code, in which at least one calculation stopped for want of memory (18 atoms): 257 s on 16 vCPUs (AMD EPYC).", "CCSD(T) in a triple-zeta basis, and MP2 in a quadruple-zeta one, in the DFT code (18 atoms): 1,738 s on 32 vCPUs (AMD EPYC).", "CCSD(T) in a triple-zeta basis, and MP2 in a quadruple-zeta one, in the DFT code (5 atoms): 16 s on 4 vCPUs (AMD EPYC).", "PBE0-D3(BJ) single points of the two unrelaxed fragments, in the DFT code (18 atoms): 21 s on 8 vCPUs (AMD EPYC)."]}